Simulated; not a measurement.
{"formula": "ScAlSe3", "space_group": "Ama2", "property": "Seebeck coefficient against doping and temperature", "of": {"carriers": "holes"}, "method": {"name": "Boltzmann equation at a constant relaxation time, on r²SCAN's bands with spin–orbit coupling and without rVV10", "program": "The DFT code and BoltzTraP2 26.3.1", "known_error": "In our only tests with gaps over 1 eV in r²SCAN, on three oxides and TiCoSb, whose gaps reach 2.2 eV, it fell short of all 14 measured coefficients, typically by a third. Our checks add no k-points between the lines that a note describes, so a value can occasionally be off by several times what they show, above all where many bands cross near an edge, as in a supercell."}, "notes": ["Each mass is that of one parabolic band with as many holes and the same conductivity or Seebeck coefficient.", "While one sign of carrier conducts, the coefficient depends on how the relaxation time changes with energy, and not on its length. The second set of values has scattering in proportion to the density of states, which in doped crystals missed measurements by more, nearly always falling short, and sometimes had the wrong sign.", "The highest power factor is sought among the dopings of 10¹⁷ to 10²¹ per cm³ that give the coefficient the carriers' own sign, and leave the Fermi level within 0.5 eV of the gap.", "Doping only moves the Fermi level in the static crystal's bands, which is crude at 10²¹ per cm³. Phonon drag and polarons are left out, and whether the crystal can be so doped or so heated isn't calculated.", "The remaining notes are on the crystal's structure and ground state.", "The gap in r²SCAN+rVV10 is typically 20 to 30% too narrow, by our tests."], "caution": "Some of these results are doubtful; see the notes after them.", "values": {"net_doping_per_cm3": [1e+18, 1e+19, 1e+20, 1e+21], "seebeck_coefficient_microvolt_per_K": {"300 K": [473, 279, 110, 33], "600 K": [560, 363, 175, 61], "900 K": [616, 418, 226, 91]}, "seebeck_coefficient_with_scattering_by_density_of_states_microvolt_per_K": {"300 K": [409, 218, 74, -4], "600 K": [506, 310, 128, -4], "900 K": [557, 360, 168, 11]}, "seebeck_coefficient_by_axis_microvolt_per_K": {"a": {"300 K": [474, 280, 110, 24], "600 K": [558, 360, 170, 53], "900 K": [610, 412, 219, 88]}, "b": {"300 K": [429, 235, 68, 78], "600 K": [539, 343, 177, 105], "900 K": [638, 442, 264, 120]}, "c": {"300 K": [484, 291, 121, 37], "600 K": [578, 380, 192, 65], "900 K": [633, 435, 243, 89]}}, "conductivity_over_relaxation_time_1e18_per_ohm_m_s": {"300 K": [0.045, 0.44, 3.9, 19], "600 K": [0.036, 0.36, 3.3, 19], "900 K": [0.03, 0.3, 2.8, 18]}, "conductivity_over_relaxation_time_by_axis_1e18_per_ohm_m_s": {"a": {"300 K": [0.1, 1.0, 9.0, 37], "600 K": [0.083, 0.83, 7.5, 37], "900 K": [0.067, 0.66, 6.1, 36]}, "b": {"300 K": [0.0097, 0.091, 0.53, 5.6], "600 K": [0.0057, 0.055, 0.44, 5.1], "900 K": [0.0047, 0.046, 0.43, 4.5]}, "c": {"300 K": [0.022, 0.22, 2.1, 15], "600 K": [0.02, 0.2, 1.9, 14], "900 K": [0.018, 0.18, 1.7, 13]}}, "undoped_seebeck_coefficient_microvolt_per_K": {"900 K": 169}, "undoped_seebeck_coefficient_with_scattering_by_density_of_states_microvolt_per_K": {"900 K": 739}, "undoped_seebeck_coefficient_by_axis_microvolt_per_K": {"a": {"900 K": 138}, "b": {"900 K": 1024}, "c": {"900 K": 146}}, "undoped_conductivity_over_relaxation_time_1e18_per_ohm_m_s": {"900 K": 0.00015}, "undoped_conductivity_over_relaxation_time_by_axis_1e18_per_ohm_m_s": {"a": {"900 K": 0.00035}, "b": {"900 K": 1.5e-05}, "c": {"900 K": 9.4e-05}}, "undoped_carriers_of_each_sign_per_cm3": {"900 K": 3100000000000000.0}, "fermi_level_below_the_valence_band_top_eV": {"300 K": [-0.08, -0.01, 0.08, 0.32], "600 K": [-0.22, -0.09, 0.04, 0.31], "900 K": [-0.38, -0.2, -0.01, 0.28]}, "conductivity_mass_in_electron_masses": {"300 K": [0.62, 0.63, 0.73, 1.5], "600 K": [0.77, 0.78, 0.86, 1.5], "900 K": [0.95, 0.95, 1.0, 1.6]}, "seebeck_mass_in_electron_masses": {"300 K": [0.85, 0.86, 0.87, 1.1], "600 K": [0.84, 0.84, 0.83, 1.0], "900 K": [0.86, 0.86, 0.86, 1.1]}, "highest_power_factor_over_relaxation_time_1e10_W_per_m_K2_s": {"300 K": 5.1, "600 K": 10, "900 K": 16}, "doping_at_that_power_factor_per_cm3": {"300 K": 5e+19, "600 K": 1e+20, "900 K": 2e+20}, "seebeck_coefficient_at_that_power_factor_microvolt_per_K": {"300 K": 151, "600 K": 169, "900 K": 161}, "gap_of_these_bands_eV": 1.77}, "structure": {"cell": {"a": 3.863, "b": 21.444, "c": 6.375}, "sites": [["Sc", "4b", 0.25, 0.1714, 0], ["Al", "4b", 0.25, 0.3751, 0.0724], ["Se", "4b", 0.25, 0.0747, 0.7225], ["Se", "4b", 0.25, 0.2754, 0.2504], ["Se", "4b", 0.25, 0.3865, 0.7064]], "relaxed_in": "r²SCAN+rVV10", "starting_structure": "a calculated one from the Alexandria database"}, "ground_state": {"method": "r²SCAN+rVV10", "program": "dft", "energy_above_hull_meV_per_atom": 25, "magnetic_order": "none"}, "notes_on_the_results": {"notes": ["The bands have a gap of 1.77 eV, against a gap of 1.84 eV without spin–orbit coupling.", "Within 0.3 eV of their top, the valence bands have maxima at Γ (one valley) and at Γ (one valley, 0.26 eV lower).", "The sums count the calculated bands' states within 1.2 eV of the band edges, with BoltzTraP2's limit on the Fermi function's argument (fd._FD_XMAX) set to 60. For the second set, our script finds the mean squared velocity at each energy in bins of 0.005 meV, on up to eight randomly shifted k-meshes.", "BoltzTraP2 interpolated the bands from 518 k-points that symmetry leaves distinct, and misses further points near the edges by about 1 meV. The crystal's lattice planes lie up to 10.7 Å apart, so each k-point near a band edge was put on a line of 16 across the zone, at right angles to those planes. As a check, the sums were repeated with lines of half as many, and with a Fourier series that is smoother from one line to the next, each time with other random shifts. That changes the given tables of Seebeck coefficients and conductivities by 1% or less, with a coefficient's size taken as at least 86 μV/K and at most 500.", "The undoped values hang on the gap, and the coefficient above all on the assumption that electrons and holes have the same relaxation time. At 900 K they hold only for a perfect crystal, since a real one's defects can outnumber so few carriers. At 300 and 600 K so few carriers cross the gap that they aren't given.", "The values without an axis are for grains of all orientations side by side. It can conduct under 5% as well along b as it does at best, so the coefficient there is of little use.", "The remaining notes are on the crystal's structure and ground state.", "The crystal lies 25 meV per atom above another structure of this formula, one built by analogy with a form of ScGaSe₃, in space group Pnma."]}, "run_times": {"this_property": ["r²SCAN single point, 2 runs (10 atoms): 8 s (36 k-points) and 24 s (144 k-points) on 4 vCPUs (AMD EPYC).", "r²SCAN single point with band energies, 2 runs (10 atoms, 36 k-points): 7 s (bands at 9 k-points) and 25 s (bands at 61 k-points) on 4 vCPUs (AMD EPYC).", "r²SCAN+SOC single point with band energies, 3 runs (10 atoms, 36 k-points): from 27 s (bands at 39 k-points) to 45 s (bands at 77 k-points) on 16 vCPUs (Intel Xeon), summing to 1.7 min.", "r²SCAN+SOC single point with band energies, 2 runs (10 atoms, 36 k-points): 82 s (bands at 189 k-points) and 2.9 min (bands at 190 k-points) on 16 vCPUs (Intel Xeon).", "BoltzTraP2, band interpolation and Boltzmann transport, 3 runs (10 atoms, 24 bands): from 20 s (280 irreducible k-points) to 29 s (518 irreducible k-points) on 4 vCPUs (AMD EPYC), summing to 78 s.", "BoltzTraP2, band interpolation and search for valleys (10 atoms, 24 bands, 145 irreducible k-points): 2 s on 4 vCPUs (AMD EPYC).", "Together these used 1.7 vCPU-hours."]}}